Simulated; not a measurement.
{"formula": "VMo2Rh9", "space_group": "P4/mmm", "property": "electric field gradients and quadrupole couplings", "method": {"name": "r²SCAN", "program": "dft", "known_error": "In our tests on 74 crystals, 83 quadrupole couplings of various elements lay typically 10% from the measured ones, and within 25% four times in five, though small ones can be far off."}, "notes": ["The gradients are for atoms at rest. Vzz is the tensor's principal value of largest size. A coupling is the size of eQVzz/h, for the isotope's tabulated quadrupole moment Q (Stone, IAEA, INDC(NDS)-0833, 2021). A site's number counts its element's sites in the structure's order."], "caution": "Some of these results are doubtful; see the notes after them.", "values": {"sites": {"V": {"Vzz_1e21_V_per_m2": -0.41, "asymmetry": 0.0, "Vzz_axis": "along c", "isotope": "51V", "quadrupole_coupling_size_MHz": 0.511, "highest_NQR_line_MHz": 0.11}, "Mo": {"Vzz_1e21_V_per_m2": 0.32, "asymmetry": 0.0, "isotope": "95Mo", "quadrupole_coupling_size_MHz": 0.171, "highest_NQR_line_MHz": 0.051}, "Rh1": {"Vzz_1e21_V_per_m2": -2.21, "asymmetry": 0.0}, "Rh2": {"Vzz_1e21_V_per_m2": -1.78, "asymmetry": 0.01}, "Rh3": {"Vzz_1e21_V_per_m2": -1.75, "asymmetry": 0.0}, "Rh4": {"Vzz_1e21_V_per_m2": -2.08, "asymmetry": 0.0}}}, "structure": {"cell": {"a": 3.811, "c": 11.438}, "sites": [["V", "1a", 0, 0, 0], ["Mo", "2g", 0, 0, 0.33], ["Rh", "1c", 0.5, 0.5, 0], ["Rh", "2e", 0, 0.5, 0.5], ["Rh", "2h", 0.5, 0.5, 0.3331], ["Rh", "4i", 0, 0.5, 0.1646]], "relaxed_in": "r²SCAN", "starting_structure": "a calculated one from the Alexandria database"}, "ground_state": {"method": "r²SCAN", "program": "dft", "energy_above_hull_meV_per_atom": 41, "magnetic_order": "none"}, "notes_on_the_results": {"notes": ["At V, a coarser mesh of k-points changes the gradient by 10%.", "By Löwdin's projections, V's d orbitals hold 3.76 electrons, and dxy + dx²−y² − (dxz + dyz)/2 − dz² is −0.05, with z along the axis of Vzz. These counts move charge from anions to cations, so they compare only between sites with like neighbours, and to about 0.03 electron. A positive imbalance makes Vzz more positive, but uneven p orbitals, which aren't counted, often outweigh it.", "At Mo, Rh1, Rh2, Rh3 and Rh4, a coarser mesh of k-points may change the gradient by up to a quarter, or by 0.04 × 10²¹ V/m² where it is small."]}, "run_times": {"this_property": ["r²SCAN single point with electric field gradients (12 atoms, 1,152 k-points): 26 s on 16 vCPUs (Intel Xeon).", "r²SCAN single point with electric field gradients (12 atoms, 486 k-points): 34 s on 4 vCPUs (Intel Xeon).", "r²SCAN single point (12 atoms, 486 k-points): 51 s on 4 vCPUs (Intel Xeon).", "Together these used 13 vCPU-minutes."]}}